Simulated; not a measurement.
{"material": "amorphous SiO₂/largely crystalline HfO₂ with an oxide layer of 75% Sr and 25% La", "family": "dipole layers between amorphous silica and largely crystalline hafnia", "design": {"dopant": "La", "codopant": "Sr", "share": 75}, "added_cations_1e14_per_cm2": {"La": 1.81, "Sr": 5.44}, "method": "Learned potentials made this structure. NEP89 quenched the two films, and PET-MAD relaxed them, and then, with every mass set to 25 u, melted the middle of the stack at 5000 K, held it at 3200 K for 4.5 ps, cooled it to 1400 K in 9 ps and then to 100 K, and relaxed it. r²SCAN at 500 eV (PAW, Γ point, dipole correction) then relaxed it for up to 12 steps, towards 0.12 eV/Å. Atoms tagged 0 stayed where the potentials put them, and those tagged 2 moved as one body. The undoped stacks' and crystalline oxides' values were calculated beforehand in the DFT code, with the same PAW files. A threshold shift is the vacuum step of a blank, which is the same stack with a layer of HfO₂, less this stack's.", "check_against_measurements": "This method missed its check: for six elements, differences between mean shifts were 0.32 V off, where 0.25 was allowed and predicting no change gives 0.44. That supports a large change's direction, and not its size. The other quantities are unchecked. Measured with Sr alone, in other stacks: the most negative of five caps of unknown dose (Kirsch et al., Applied Physics Letters, 2008), whose shifts were 0.25 to 0.6 V in size (Sivasubramani et al., VLSI Symposium 2007).", "limits": "There is no silicon channel, gate metal or fixed charge, and the layer was put at the interface by hand. The potentials have no explicit long-range electrostatics. PET-MAD's energies favour large dipoles more than r²SCAN's do, so it probably exaggerates differences between layers. The slab's free faces can set its gap. The melt's height is fixed by an assumed volume for each oxide, which the added thickness mostly repeats.", "note": "This is one small glass. Its step scatters from glass to glass by 0.6 to 1.2 V, depending on the layer, so only the mean of many is a prediction. A state's shares are as the DFT code divides it among the atoms, and another division would give other shares.", "zero_of_the_shifts": "The blank only adds HfO₂ to HfO₂, which should shift nothing, yet its vacuum step lies 0.26 ± 0.05 V from that of the stack with no layer, for an unknown cause. So the zero of these shifts is unsure by about that much, and those from the blank were mostly more negative than the measured ones.", "threshold_shift_of_all_cells_V": {"mean": -1.017, "standard_error": 0.077, "cells": 128, "mean_from_the_stack_with_no_layer": -0.752}, "r2SCAN": {"vacuum_step_hafnia_less_silica_eV": -0.626, "slab_gap_eV": 3.651, "highest_filled_state_shares": {"Si": 0.0, "O": 0.91, "Hf": 0.0, "Sr": 0.08, "La": 0.0}, "lowest_empty_state_shares": {"Si": 0.34, "O": 0.62, "Hf": 0.01, "Sr": 0.03, "La": 0.0}, "threshold_shift_V": -0.766, "largest_force_left_eV_per_angstrom": 0.107, "dopants": {"La": {"effective_coordination_number": 6.24, "oxygen_bond_angstrom": 2.469, "share_of_its_oxygens_on_Si": 0.38, "share_of_its_oxygens_on_Hf": 0.62}, "Sr": {"effective_coordination_number": 4.98, "oxygen_bond_angstrom": 2.514, "share_of_its_oxygens_on_Si": 0.55, "share_of_its_oxygens_on_Hf": 0.4}}, "Si_O_Si_bridges": 43, "oxygens_on_one_Si": 9, "O_O_bonds": 0}, "structure_from_the_learned_potentials": {"cell_angstrom": [10.5, 10.5, 29.0], "elements": "Si O O O O O O O O O Si Si O Si O O O O O Si O O Si Si Si O O Si O O O O O Si Si Si Si O O O Si O Si O O Si O Si O O O O O O O Si Si O O Si O Si Si O O Si O O O O O Si Hf Hf O Hf Hf O O O Hf O Hf O O O O O O O O O O O Hf Hf O O O O O O O O O O O Hf O O O Hf O Hf Hf O Hf O O Hf O Hf Hf O O Hf O O Hf O O Hf Hf O Hf O O O Hf O Hf O O Hf Sr O O O O O O Sr O O La Sr O Sr Sr Sr La", "tags": "01001000000011111010000110011010001111010101011010101011001001100001111011121212221222222221112211222112122112121211121212221112211121211112122111111111111111111", "positions_angstrom": [[1.001, 0.464, 6.132], [6.971, 0.575, 16.328], [0.733, 9.462, 5.505], [10.414, 1.648, 5.79], [10.479, 8.145, 11.688], [9.079, 9.995, 8.469], [3.467, 5.588, 7.344], [7.79, 6.24, 5.144], [2.524, 7.428, 5.518], [0.857, 7.606, 7.456], [3.625, 1.691, 6.595], [9.263, 5.832, 5.726], [5.889, 10.445, 11.98], [0.797, 8.426, 13.09], [6.252, 2.479, 11.782], [6.577, 5.252, 12.119], [9.095, 5.996, 11.766], [1.061, 4.887, 7.693], [3.779, 8.716, 14.645], [0.24, 6.236, 8.086], [2.949, 3.075, 7.082], [9.174, 3.035, 7.823], [0.988, 7.881, 5.854], [7.943, 4.931, 11.416], [2.697, 5.263, 10.846], [4.939, 6.402, 5.195], [7.831, 2.153, 5.765], [7.457, 9.901, 11.955], [10.346, 6.666, 9.542], [4.55, 7.909, 7.276], [4.54, 1.317, 10.206], [6.599, 3.22, 7.823], [0.977, 0.293, 7.737], [2.572, 4.368, 7.956], [7.834, 2.221, 11.429], [10.429, 0.202, 8.936], [10.396, 6.65, 11.124], [7.622, 9.265, 10.431], [10.41, 6.859, 5.134], [2.334, 8.19, 12.553], [3.802, 6.824, 6.31], [7.99, 2.121, 9.826], [9.294, 2.764, 6.2], [7.906, 4.691, 9.752], [5.089, 1.95, 5.928], [4.528, 7.794, 10.52], [2.707, 4.259, 9.543], [7.906, 3.385, 8.8], [3.637, 6.197, 13.984], [3.947, 0.714, 7.829], [4.018, 1.581, 12.878], [9.305, 6.053, 7.35], [0.33, 0.692, 10.319], [6.349, 5.993, 7.305], [1.167, 5.648, 11.403], [5.078, 1.335, 11.734], [7.565, 9.588, 8.799], [6.233, 4.165, 5.369], [7.703, 9.28, 13.376], [6.339, 5.727, 5.699], [6.504, 0.295, 8.574], [4.868, 0.212, 9.062], [3.657, 7.709, 13.397], [2.498, 0.951, 5.684], [7.126, 8.416, 7.78], [6.422, 2.822, 6.236], [9.533, 4.225, 5.474], [8.355, 0.829, 12.044], [5.722, 7.149, 9.602], [3.226, 4.346, 12.025], [4.393, 9.28, 9.743], [5.906, 7.376, 8.011], [1.88, 2.86, 19.689], [9.017, 2.904, 19.765], [8.901, 9.317, 18.145], [8.861, 7.017, 23.438], [5.362, 7.974, 19.666], [1.857, 8.272, 21.853], [3.647, 9.414, 20.222], [1.86, 0.297, 22.048], [3.61, 9.684, 22.337], [5.36, 8.272, 21.855], [7.218, 5.461, 18.603], [0.113, 5.868, 23.861], [3.61, 3.061, 23.808], [8.86, 5.545, 22.052], [0.11, 8.307, 23.81], [5.358, 3.021, 21.852], [7.106, 3.06, 23.807], [7.109, 8.31, 23.813], [3.611, 0.621, 23.862], [0.077, 9.414, 20.172], [4.026, 0.933, 16.586], [0.541, 7.312, 14.231], [3.61, 4.432, 22.337], [0.11, 9.682, 22.34], [5.7, 6.626, 18.016], [6.22, 2.654, 14.789], [0.11, 3.059, 23.806], [7.109, 0.62, 23.866], [1.86, 3.022, 21.852], [5.295, 9.353, 18.18], [0.152, 6.891, 19.994], [3.611, 5.87, 23.864], [3.589, 6.945, 19.593], [8.859, 8.272, 21.855], [5.362, 0.296, 22.048], [0.048, 0.241, 18.504], [1.896, 1.384, 18.304], [5.359, 5.546, 22.048], [7.142, 6.795, 20.098], [7.109, 9.682, 22.342], [1.524, 6.792, 17.788], [1.861, 7.017, 23.435], [5.224, 2.977, 19.796], [7.121, 3.967, 20.185], [3.665, 0.232, 18.558], [8.859, 0.296, 22.052], [3.949, 3.72, 15.96], [5.36, 1.767, 23.435], [7.123, 9.382, 20.144], [8.86, 1.768, 23.437], [5.359, 7.017, 23.438], [7.108, 5.871, 23.862], [0.146, 4.249, 20.204], [5.429, 2.403, 16.521], [8.938, 4.155, 18.202], [0.11, 0.62, 23.862], [1.861, 1.769, 23.435], [8.85, 6.626, 18.162], [0.166, 1.742, 19.98], [1.894, 8.02, 19.676], [7.108, 4.433, 22.337], [5.714, 1.416, 18.623], [0.111, 4.433, 22.336], [0.733, 2.674, 14.069], [8.564, 1.292, 18.726], [3.631, 4.211, 20.034], [7.139, 10.43, 18.163], [1.863, 5.547, 22.045], [8.872, 8.057, 19.732], [3.606, 8.311, 23.807], [8.859, 3.022, 21.853], [0.096, 5.516, 18.523], [1.516, 8.773, 15.95], [0.139, 0.369, 16.538], [1.592, 4.082, 18.035], [1.954, 9.439, 18.254], [5.723, 3.948, 17.998], [4.775, 7.894, 12.125], [8.604, 3.507, 11.993], [1.322, 5.0, 13.784], [0.626, 9.928, 13.642], [3.315, 6.694, 10.345], [5.066, 4.222, 13.504], [9.191, 0.709, 14.64], [3.627, 1.694, 19.998], [5.53, 10.237, 14.548], [1.891, 2.202, 16.058], [1.594, 1.346, 12.343], [3.643, 5.489, 17.62]]}, "structure_after_r2SCAN": {"cell_angstrom": [10.5, 10.5, 29.0], "elements": "Si O O O O O O O O O Si Si O Si O O O O O Si O O Si Si Si O O Si O O O O O Si Si Si Si O O O Si O Si O O Si O Si O O O O O O O Si Si O O Si O Si Si O O Si O O O O O Si Hf Hf O Hf Hf O O O Hf O Hf O O O O O O O O O O O Hf Hf O O O O O O O O O O O Hf O O O Hf O Hf Hf O Hf O O Hf O Hf Hf O O Hf O O Hf O O Hf Hf O Hf O O O Hf O Hf O O Hf Sr O O O O O O Sr O O La Sr O Sr Sr Sr La", "tags": "01001000000011111010000110011010001111010101011010101011001001100001111011121212221222222221112211222112122112121211121212221112211121211112122111111111111111111", "positions_angstrom": [[1.001, 0.464, 6.132], [8.011, 0.869, 16.017], [0.733, 9.462, 5.505], [10.414, 1.648, 5.79], [10.782, 8.184, 11.603], [9.079, 9.995, 8.469], [3.467, 5.588, 7.344], [7.79, 6.24, 5.144], [2.524, 7.428, 5.518], [0.857, 7.606, 7.456], [3.625, 1.691, 6.595], [9.263, 5.832, 5.726], [6.004, 10.428, 12.18], [1.048, 8.548, 13.017], [6.359, 2.459, 11.772], [6.768, 5.343, 11.972], [9.268, 6.021, 11.779], [1.061, 4.887, 7.693], [4.267, 8.862, 14.569], [0.24, 6.236, 8.086], [2.949, 3.075, 7.082], [9.174, 3.035, 7.823], [0.988, 7.881, 5.854], [8.145, 4.954, 11.344], [2.815, 5.332, 10.815], [4.939, 6.402, 5.195], [7.831, 2.153, 5.765], [7.559, 9.859, 11.969], [10.416, 6.637, 9.557], [4.55, 7.909, 7.276], [4.574, 1.225, 10.33], [6.599, 3.22, 7.823], [0.977, 0.293, 7.737], [2.572, 4.368, 7.956], [7.936, 2.197, 11.424], [10.41, 0.244, 8.924], [10.563, 6.676, 11.133], [7.61, 9.283, 10.413], [10.41, 6.859, 5.134], [2.598, 8.051, 12.688], [3.802, 6.824, 6.31], [7.99, 2.115, 9.812], [9.294, 2.764, 6.2], [8.04, 4.716, 9.692], [5.089, 1.95, 5.928], [4.613, 7.788, 10.492], [2.751, 4.265, 9.55], [7.906, 3.385, 8.8], [4.076, 6.3, 14.195], [3.947, 0.714, 7.829], [4.147, 1.763, 12.938], [9.305, 6.053, 7.35], [0.308, 0.857, 10.26], [6.349, 5.993, 7.305], [1.297, 5.64, 11.414], [5.206, 1.294, 11.855], [7.565, 9.588, 8.799], [6.233, 4.165, 5.369], [7.94, 9.009, 13.215], [6.339, 5.727, 5.699], [6.504, 0.295, 8.574], [4.886, 0.218, 9.078], [4.025, 7.756, 13.434], [2.498, 0.951, 5.684], [7.126, 8.416, 7.78], [6.422, 2.822, 6.236], [9.533, 4.225, 5.474], [8.444, 0.803, 12.045], [5.777, 7.106, 9.588], [3.47, 4.556, 12.018], [4.45, 9.261, 9.722], [5.906, 7.376, 8.011], [3.024, 3.206, 19.265], [10.138, 3.255, 19.378], [10.045, 9.626, 17.771], [10.003, 7.324, 23.042], [6.46, 8.25, 19.246], [3.0, 8.579, 21.458], [4.794, 9.707, 19.807], [3.003, 0.604, 21.652], [4.752, 9.991, 21.941], [6.502, 8.579, 21.46], [8.317, 5.776, 18.163], [1.256, 6.175, 23.466], [4.752, 3.368, 23.413], [10.003, 5.852, 21.656], [1.252, 8.614, 23.414], [6.501, 3.328, 21.456], [8.248, 3.367, 23.412], [8.252, 8.617, 23.417], [4.754, 0.928, 23.466], [1.204, 9.741, 19.79], [5.19, 1.066, 16.224], [0.658, 7.539, 14.216], [4.753, 4.739, 21.941], [1.252, 9.989, 21.944], [6.799, 6.922, 17.54], [7.23, 3.086, 14.472], [1.253, 3.366, 23.411], [8.252, 0.927, 23.471], [3.003, 3.329, 21.456], [6.452, 9.611, 17.74], [1.267, 7.215, 19.646], [4.753, 6.177, 23.469], [4.695, 7.253, 19.139], [10.002, 8.579, 21.46], [6.504, 0.603, 21.652], [1.198, 0.608, 18.162], [3.031, 1.746, 17.839], [6.501, 5.853, 21.653], [8.23, 7.102, 19.665], [8.252, 9.99, 21.946], [2.58, 7.14, 17.422], [3.004, 7.324, 23.04], [6.344, 3.308, 19.403], [8.25, 4.306, 19.779], [4.755, 0.542, 18.172], [10.002, 0.603, 21.657], [4.902, 3.8, 15.732], [6.503, 2.074, 23.04], [8.249, 9.694, 19.755], [10.002, 2.075, 23.041], [6.502, 7.324, 23.042], [8.251, 6.178, 23.466], [1.26, 4.576, 19.826], [6.549, 2.608, 16.172], [10.061, 4.473, 17.79], [1.253, 0.927, 23.467], [3.004, 2.076, 23.04], [9.966, 6.952, 17.779], [1.311, 2.102, 19.578], [3.008, 8.335, 19.283], [8.251, 4.74, 21.941], [6.837, 1.679, 18.322], [1.254, 4.74, 21.941], [1.266, 2.906, 13.895], [9.68, 1.625, 18.39], [4.758, 4.528, 19.664], [8.288, 10.751, 17.877], [3.005, 5.854, 21.65], [9.996, 8.361, 19.349], [4.748, 8.618, 23.412], [10.002, 3.328, 21.458], [1.198, 5.838, 18.175], [1.983, 8.927, 15.761], [1.114, 0.716, 16.204], [2.693, 4.47, 17.674], [3.031, 9.78, 17.871], [6.852, 4.219, 17.581], [4.987, 7.816, 12.063], [8.761, 3.497, 11.888], [1.666, 5.248, 13.853], [1.039, 10.119, 13.352], [3.343, 6.773, 10.264], [5.416, 4.279, 13.391], [9.943, 1.297, 14.484], [4.733, 2.024, 19.579], [6.446, 9.654, 15.033], [3.023, 2.071, 15.391], [1.879, 1.683, 11.979], [4.661, 5.787, 17.103]]}, "run_times": ["melt and quench of 2 cells with the learned potential PET-MAD, 64 runs (161 atoms): 2,054 to 5,359 s each on 4 vCPUs (AMD EPYC, Intel Xeon).", "r²SCAN relaxation, 128 runs (161 atoms): 134 to 1,491 s each on 16 vCPUs (AMD EPYC, Intel Xeon).", "HSE06 single point, 4 runs (161 atoms): 350 to 534 s each on 16 vCPUs (AMD EPYC)."]}